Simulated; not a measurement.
{"formula": "Rb2AuAsS4", "space_group": "P2_1/m", "property": "spin–orbit splittings at the band edges", "method": {"name": "r²SCAN with spin–orbit coupling", "program": "dft", "known_error": "In our tests on 11 semiconductors with no atom heavier than tellurium, r²SCAN's split-off energies were typically 5% under the measured ones (in Carrier and Wei, arXiv:cond-mat/0403409), while its gaps are usually too narrow, and its spin splittings have had only one test against measurement (Sakano et al., arXiv:1205.3005)."}, "notes": ["The bands, and so the gap, were made self-consistent with spin–orbit coupling, with no atom moved.", "The crystal has an inversion, which with time reversal keeps every level twofold, so no band's spins are split.", "Coordinates of k are in the reciprocal axes of the conventional cell.", "The remaining notes are on the crystal's structure and ground state.", "The gap in r²SCAN+rVV10 is typically 20 to 30% too narrow, by our tests."], "structure": {"cell": {"a": 6.648, "b": 6.938, "c": 9.746, "beta": 92.07}, "sites": [["Rb", "2e", 0.2024, 0.25, 0.5336], ["Rb", "2e", 0.5606, 0.25, 0.1675], ["Au", "2a", 0, 0, 0], ["As", "2e", 0.7295, 0.25, 0.7255], ["S", "2e", 0.4544, 0.25, 0.8321], ["S", "2e", 0.6978, 0.25, 0.5059], ["S", "4f", 0.0921, 0.0135, 0.2291]], "relaxed_in": "r²SCAN+rVV10", "starting_structure": "a guess, made by putting other elements into another crystal's structure, and relaxing or resizing it with learned potentials"}, "values": {"r²SCAN_gap_without_the_coupling_eV": 1.2, "r²SCAN_gap_with_the_coupling_eV": 1.16, "valence_top_at": "zone-boundary point k = (0.5, 0, −0.5)", "conduction_bottom_at": "zone-boundary point k = (0.5, 0, −0.5)", "valence_spin_splitting_meV": 0, "valence_spin_splitting_coefficient_α_eV_Å": 0, "conduction_spin_splitting_meV": 0, "conduction_spin_splitting_coefficient_α_eV_Å": 0}, "ground_state": {"method": "r²SCAN+rVV10", "program": "dft", "energy_above_hull_meV_per_atom": 0, "magnetic_order": "none"}, "notes_on_the_results": {"notes": ["Without the coupling, neither edge is a threefold level that lies clear of the other bands, so no split-off energy is given."]}, "run_times": {"this_property": ["r²SCAN single point (16 atoms, 24 k-points): 15 s on 4 vCPUs (Intel Xeon).", "r²SCAN single point (16 atoms, 96 k-points): 8 s on 16 vCPUs (AMD EPYC).", "r²SCAN single point with band energies (16 atoms, 24 k-points, bands at 74 k-points): 13 s on 16 vCPUs (AMD EPYC).", "r²SCAN single point with band energies, 2 runs (16 atoms, 24 k-points): 37 s (bands at 10 k-points) and 40 s (bands at 17 k-points) on 4 vCPUs (Intel Xeon).", "r²SCAN+SOC single point with band energies (16 atoms, 24 k-points, with a search for the band edges over many further k-points): 14 s on 16 vCPUs (AMD EPYC).", "Together these used 15 vCPU-minutes."]}}